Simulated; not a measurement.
{"film": "amorphous In–Zn oxide (In:Zn = 5:1)", "atoms_in_a_cell": {"In": 60, "Zn": 12, "O": 102}, "method": "Plane-wave PAW calculations in our DFT code, on periodic amorphous cells of about 72 metal atoms, which a learned potential quenched and r²SCAN relaxed. The other methods are single points there, and the nuclei are at rest. DD-PBE0 has 1/ε∞ of exact exchange, and HISS is a double range-separated hybrid. DD-RSH-CAM has Thomas and Fermi's range here, counting the d shells, which isn't fitted to ε(q) as the published method's is. In the gaps that share is 0.244 and that range 1.27 Å⁻¹, while for ε∞ DD-PBE0's share is 1.11 over r²SCAN's ε∞ of the cell. The structures are from the one k-point (¼, ¼, ¼), and the levels and masses from a 2×2×2 mesh that includes Γ. Permittivities are by perturbation theory, with the field on a shifted 2×2×2 mesh. The middle of the smooth cutoff is at 540 eV, or 510 in the hybrids and 570 in TASK, and the ageing's trials were at 330.", "film's_making": "The film is modelled by 7 cubic, periodic and stoichiometric cells of 174 atoms, with no surface and no hydrogen of their own. A learned potential cooled each from a melt, at 30 K/ps from 1,900 to 700 K, at no pressure. Most compositions were cooled more slowly, but those like this one then tend to crystallise. 1 more of this film's cells was dropped for beginning to crystallise. r²SCAN relaxed the cells to zero pressure, though a cube keeps a shear stress of about 1 GPa, and aged them: it put a vacancy (neutral, and +2) or a proton at each O, or a hydride beside each metal atom, relaxed, undid that and relaxed again, and kept any form that was over 0.04 eV lower with no O–O or metal–metal bond. A wider search can still find lower ones. A sputtered or ALD film isn't made so, and its structure may differ.", "definitions": "The gap is from the highest filled level to the lowest empty one. The former is a localised tail state, so it isn't a Tauc gap. An edge's zero is the electrostatic potential within 0.5 Å of the O nuclei, less the free atom's, as a mean. It depends on the PAW datasets, so only changes between films in one method mean anything. Those aren't band offsets, since the zero moves with O's neighbours, as a core level does. The mass is the mean of three at the conduction band's minimum, with no carriers. The ions' part is harmonic and at fixed strain, and one soft mode can raise it greatly, so a film's is its cells' median. A metal atom is bonded to each O within 2.65 Å for In, 2.4 for Ga and 2.5 for Zn. The number of atoms that a state is spread over is the inverse of the sum of their shares' squares. Bragg strength is the mean of the three largest |⟨exp(ik·r)⟩|², and crystal-like atoms are counted by Steinhardt's q₆, each for the more ordered of the cations and the anions. A cell that passed 0.35 or 25% was dropped.", "known_errors": "In one cell of InGaZnO₄, Γ alone gave gaps within 0.05 eV (1.1%) of this mesh's in r²SCAN, TASK, HSE06, PBE0, DD-RSH-CAM and G₀W₀, and finer meshes raised r²SCAN's ε∞ by 0.4%. G₀W₀'s gap there, at Γ, was 21% wider from HSE06 than from r²SCAN. Before any ageing, eight cells of InGaZnO₄ that were three times as large had mean gaps at Γ 11 ± 4% narrower in r²SCAN and 7 ± 2% in HSE06 than eight of this size (with standard errors). So the gap isn't converged in size, probably since a larger cell holds a deeper tail state. In r²SCAN those cells were 1.3 ± 0.8% denser, and their mean bonds 0.1 to 0.2% longer. For ten cells drawn at random across the films, r²SCAN in VASP (at 600 eV, with its own PAW datasets) gave gaps at Γ 1.2 to 2.7% narrower than our DFT code's, and pressures of 0.8 to 1.1 GPa, which our DFT code's stiffnesses turn into 0.8 to 1.2% more volume. With harder datasets, at 750 eV and Γ alone, one of them had −0.6 GPa.", "lab_check": "Against measured films, r²SCAN's densities of InGaZnO₄, In₂O₃ and Ga₂O₃ were 2.3% off and the peaks of six bond lengths 0.9% (root mean squares), within our bars of 5 and 2%. Ten measured gaps, of eight compositions from In:Ga:Zn 1:0:1 to Ga₂O₃, were compared with the nearest of ours. On average HSE06's were 21% too narrow, which misses our bar of 15%, r²SCAN's 56%, TASK's 25% and those of G₀W₀ on r²SCAN 6%, while HISS's were 8% too wide, DD-PBE0's 9% and DD-RSH-CAM's 34%. A measured gap is an extrapolated onset, which leaves out the tail states that set these. HSE06's changes with composition were off by 18% of the measured changes (0.14 eV), within our bar of 50%. With no bar set, for InGaZnO₄ and Ga₂O₃ the root of DD-PBE0's ε∞ was 3 to 5% under the refractive index at 620 to 980 nm, and that ε∞ with the ions' part was 1 and 10% over the static permittivity. The masses and edges weren't checked.", "cell": 4, "structure_in_r²SCAN": {"cube's_side_Å": 13.2524, "positions_Å": ["In 2.514 8.318 9.882", "In 6.142 10.832 9.829", "In 4.870 0.134 7.491", "In 5.192 11.347 4.897", "In 1.840 12.460 6.702", "In 1.659 2.198 1.765", "In 2.039 2.234 6.592", "In 2.525 3.215 12.320", "In 4.389 0.857 10.671", "In 0.095 10.192 8.093", "In 11.259 9.131 11.283", "In 2.300 9.350 3.296", "In 4.330 3.278 4.183", "In 6.826 1.101 4.668", "In 4.985 3.316 7.410", "In 6.877 5.683 5.595", "In 10.020 5.146 10.577", "In 4.821 1.023 1.744", "In 10.309 12.793 4.277", "In 8.659 8.361 8.431", "In 0.399 6.378 12.034", "In 1.105 4.587 9.401", "In 7.477 6.447 0.298", "In 7.429 13.196 12.473", "In 3.249 8.433 13.141", "In 10.129 1.374 1.690", "In 4.387 6.867 4.153", "In 10.377 1.370 9.925", "In 5.784 3.443 12.235", "In 3.130 9.573 6.718", "In 9.876 6.550 3.479", "In 12.833 10.823 4.845", "In 2.988 11.199 10.433", "In 5.520 7.748 7.697", "In 12.302 3.314 7.321", "In 1.107 0.962 9.493", "In 12.670 4.565 1.841", "In 7.356 5.304 8.997", "In 0.127 7.427 5.427", "In 10.371 9.106 5.747", "In 2.869 5.979 6.896", "In 7.010 4.109 2.422", "In 9.264 11.593 10.377", "In 7.267 12.006 2.471", "In 12.992 11.982 1.733", "In 13.004 1.436 4.248", "In 12.470 2.739 12.135", "In 9.813 3.396 4.186", "In 10.102 11.483 0.601", "In 12.496 12.117 10.904", "In 12.953 8.297 1.891", "In 8.140 11.778 6.982", "In 2.461 12.797 3.360", "In 10.079 5.833 6.693", "In 2.336 5.908 1.854", "In 12.335 7.101 8.844", "In 11.495 12.838 7.331", "In 6.819 9.668 0.050", "In 9.109 2.767 7.229", "In 10.794 6.964 0.032", "Zn 7.323 8.609 3.082", "Zn 8.520 8.173 11.186", "Zn 5.530 7.972 10.632", "Zn 1.222 4.455 4.448", "Zn 1.818 13.170 12.605", "Zn 7.113 2.126 9.818", "Zn 4.259 11.703 0.367", "Zn 7.030 9.069 5.535", "Zn 4.051 5.607 10.219", "Zn 0.648 9.930 12.827", "Zn 9.766 4.330 1.078", "Zn 10.194 9.511 2.646", "O 3.101 12.933 1.351", "O 2.767 0.762 7.868", "O 9.711 8.576 12.645", "O 9.521 9.498 10.009", "O 2.620 1.878 10.644", "O 8.866 5.384 4.978", "O 3.336 3.783 6.147", "O 3.510 10.971 3.750", "O 10.918 12.482 9.360", "O 4.310 2.280 0.113", "O 5.330 1.825 8.815", "O 5.992 2.362 2.989", "O 0.391 6.330 2.616", "O 0.298 2.899 5.688", "O 10.929 1.648 3.743", "O 1.738 4.112 0.898", "O 11.117 1.703 7.859", "O 0.824 2.723 8.380", "O 2.032 6.759 13.241", "O 1.052 1.710 13.029", "O 8.823 2.967 2.194", "O 10.826 3.281 10.862", "O 8.430 10.496 1.449", "O 12.685 8.275 12.791", "O 0.134 8.862 3.964", "O 6.842 7.893 12.044", "O 7.109 3.925 10.593", "O 7.565 6.943 7.212", "O 12.463 1.067 10.768", "O 6.044 12.674 0.783", "O 4.814 6.241 6.223", "O 11.709 10.213 1.493", "O 9.336 5.496 12.735", "O 6.263 1.392 11.485", "O 0.387 3.269 3.144", "O 12.680 10.058 10.090", "O 8.408 5.727 2.095", "O 0.183 8.134 7.440", "O 1.234 10.536 6.183", "O 6.452 12.664 6.207", "O 2.115 9.563 11.647", "O 3.809 11.753 6.518", "O 11.067 12.763 2.072", "O 11.356 2.851 0.703", "O 6.399 4.677 0.504", "O 0.977 6.793 10.021", "O 6.855 8.092 1.384", "O 6.742 8.896 9.127", "O 10.938 7.645 2.009", "O 0.599 0.548 2.525", "O 2.157 10.141 8.711", "O 10.723 3.890 6.090", "O 2.792 8.182 5.079", "O 11.713 10.503 6.767", "O 3.247 1.821 3.074", "O 12.276 12.920 5.236", "O 5.127 1.838 5.838", "O 9.076 0.259 11.222", "O 7.286 11.113 11.726", "O 1.774 0.586 5.143", "O 0.911 11.280 3.292", "O 10.768 10.639 4.220", "O 3.338 7.796 7.963", "O 8.302 2.460 5.342", "O 3.512 7.622 2.381", "O 0.280 11.856 12.981", "O 8.666 6.668 9.985", "O 12.522 5.070 8.421", "O 8.825 13.234 0.769", "O 6.800 4.212 7.239", "O 4.069 4.271 11.494", "O 1.310 12.478 10.616", "O 3.782 7.302 11.231", "O 9.108 8.470 3.981", "O 5.572 12.984 3.502", "O 1.077 5.693 5.910", "O 5.773 4.874 3.972", "O 4.489 9.717 10.269", "O 7.729 11.796 8.955", "O 3.030 5.002 3.671", "O 4.720 9.871 0.238", "O 1.516 9.284 1.297", "O 11.243 7.128 5.219", "O 8.568 1.612 8.792", "O 10.814 11.215 11.927", "O 9.388 4.632 8.383", "O 8.400 0.010 3.645", "O 6.826 10.402 3.946", "O 12.220 5.441 0.008", "O 6.398 7.535 4.478", "O 9.683 12.854 6.306", "O 11.458 6.835 10.755", "O 0.707 4.188 11.398", "O 10.860 4.749 2.873", "O 5.307 9.495 6.460", "O 4.708 12.400 9.401", "O 0.228 12.627 8.053", "O 8.530 9.708 6.659", "O 5.582 6.363 9.306", "O 3.628 12.554 11.958", "O 10.503 7.637 7.710", "O 3.023 4.865 8.673"], "greatest_shear_stress_from_being_held_cubic_GPa": 0.8}, "network_in_r²SCAN": {"percent_of_atoms_by_their_number_of_bonds": {"In": {"4": 5, "5": 37, "6": 58}, "Zn": {"4": 67, "5": 33}, "O": {"3": 25, "4": 73, "5": 2}}, "bonds'_quartiles_Å": {"In–O": [2.116, 2.16, 2.226], "Zn–O": [1.957, 2.006, 2.065]}, "percent_of_linked_polyhedra_that_share": {"a corner": 69, "an edge": 30, "a face": 1}, "radius_of_a_cell's_widest_void_to_the_nuclei_Å": 2.7, "Bragg_strength": 0.24, "percent_of_crystal-like_atoms": 15, "mean_Bader_charges_e": {"In": 1.93, "Zn": 1.3, "O": -1.29}}, "edge_states_in_HSE06": {"highest_filled": {"atoms_that_it_is_spread_over": 7, "percent_on": {"In": 4, "Zn": 10, "O": 86}}, "lowest_empty": {"atoms_that_it_is_spread_over": 161, "percent_on": {"In": 43, "Zn": 5, "O": 52}}}, "warnings_on_these_values": ["permittivities: soft_polar_mode"], "values": {"gap, in eV": {"r²SCAN": 0.75, "TASK": 1.59, "HSE06": 1.75, "HISS": 2.64, "DD-PBE0": 2.38, "DD-RSH-CAM": 3.16, "G₀W₀ on r²SCAN": 2.0}, "valence edge against a reference at the O atoms, in eV": {"r²SCAN": -10.15, "TASK": -10.64, "HSE06": -10.93, "HISS": -11.93, "DD-PBE0": -11.29, "DD-RSH-CAM": -12.11}, "conduction edge against a reference at the O atoms, in eV": {"r²SCAN": -9.4, "TASK": -9.06, "HSE06": -9.17, "HISS": -9.29, "DD-PBE0": -8.91, "DD-RSH-CAM": -8.94}, "electron's effective mass, in m₀": {"r²SCAN": 0.191, "TASK": 0.242, "HSE06": 0.216}, "optical permittivity ε∞": {"r²SCAN": 4.54, "DD-PBE0": 4.11}, "ions' part of the static permittivity": {"r²SCAN": 10.9}, "density, in g/cm³": {"r²SCAN": 6.64}, "mean In–O bond, in Å": {"r²SCAN": 2.184}, "mean Zn–O bond, in Å": {"r²SCAN": 2.024}, "mean number of bonds of In": {"r²SCAN": 5.53}, "mean number of bonds of Zn": {"r²SCAN": 4.33}, "mean number of bonds of O": {"r²SCAN": 3.76}}, "ageing_in_r²SCAN": {"trials": 492, "of_which_lowered_the_cell": 3, "lower_forms_taken": 3, "each_cell's_fall_in_energy_eV": [0.82], "like_trials_afterwards_at_random_sites": 24, "falls_of_over_0.04_eV_in_those": []}, "note_on_the_runs": "A run of the ageing, or of its test, holds dozens to hundreds of relaxations, of which only the longest gives the steps and atoms below. A figure in a warning there is one run's.", "run_times": ["anneals by molecular dynamics, and relaxations with a learned potential, and not DFT, 3 runs (174 atoms): 136 to 1,115 s each on one shared H100.", "r²SCAN relaxation of the atoms and the volume, in our DFT code, 2 runs (174 atoms): 10 to 12 s each on one H200.", "r²SCAN relaxations that age the cell, in our DFT code, 2 runs (175 atoms): 642 to 1,214 s each on one H200.", "permittivities by perturbation theory, in r²SCAN and then DD-PBE0, in our DFT code (174 atoms): 189 s on one H200.", "single points in r²SCAN, TASK, HSE06, HISS, DD-PBE0, DD-RSH-CAM, with the search for lower states, in our DFT code (174 atoms): 215 s on one H200.", "G₀W₀ on r²SCAN, in our DFT code (174 atoms): 44 s on one H200.", "effective masses by perturbation theory, in r²SCAN, TASK and HSE06, in our DFT code (174 atoms): 27 s on one H200.", "r²SCAN relaxations that test the cell's ageing, in our DFT code (173 atoms): 96 s on one H200."]}